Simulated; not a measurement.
{"formula": "BaBiBS4", "space_group": "C2/m", "property": "point defect", "of": {"defect": "Sn on Bi's site"}, "method": {"name": "HSE06 supercell at one k-point, with the atoms held where r²SCAN left them after a search in PBEsol, and corrected for its size", "program": "VASP 6.6.1, with our DFT code for the band gap and the permittivities, and pydefect 0.10.1 for the correction", "known_error": "Twenty donors' levels were 0.13 eV from measured ones on average, but the eight deeper than 0.1 eV were 0.3 off and the worst 1.2."}, "notes": ["Only the nearest neighbours are listed, so longer bonds may be left out.", "In such a compound of Bi, HSE06's gap may be too wide as well as too narrow, and the levels' depths err with it.", "The remaining notes are on the crystal's structure and ground state.", "Without spin–orbit coupling, the gap in r²SCAN of a compound of Pb, Bi or Po can be far wider than the real one, as it is in PbTe and Bi₂Te₃.", "With spin–orbit coupling a gap in r²SCAN is usually too narrow, so it needn't be nearer the real one than the gap without."], "values": {"host_band_gap_eV": 2.79, "stable_charges": [1, -1], "transition_levels": [{"charges": "+1/-1", "above_valence_band_eV": 1.23, "below_conduction_band_eV": 1.56}]}, "structure": {"cell": {"a": 15.173, "b": 6.269, "c": 7.676, "beta": 101.29}, "sites": [["Ba", "4i", 0.1805, 0, 0.1905], ["Bi", "4i", 0.4515, 0, 0.2419], ["B", "4i", 0.1041, 0, 0.656], ["S", "4i", 0.0348, 0, 0.82], ["S", "4i", 0.3397, 0, 0.9546], ["S", "8j", 0.1395, 0.2477, 0.5708]], "relaxed_in": "r²SCAN", "starting_structure": "a measured one from the Crystallography Open Database"}, "ground_state": {"method": "r²SCAN", "program": "our DFT code", "energy_above_hull_meV_per_atom": 0, "magnetic_order": "none"}, "notes_on_the_results": {"notes": ["Charges from +1 to −1 were calculated, in a supercell of 56 atoms whose images lie 9.9 Å apart. There, at one mean-value k-point, away from Γ, VASP relaxed ten defect structures with PBEsol, and then, with r²SCAN, the best at each charge that the defect held. A relaxation stops, often at its first step in the second functional, once it is predicted to gain under 4 meV more in the first or 8 meV in the second, and that gain is counted. One that runs out of steps may have up to 50 meV left. The size correction (after Kumagai and Oba) uses a static permittivity taken as 8 to over 200 by axis. In our DFT code's perturbation theory with r²SCAN a polar vibration is too near zero in frequency to fix the permittivity, and that vibration is taken as real and very soft.", "VASP then ran HSE06 on four of the defect's structures and on the perfect cell, with the atoms held. Those are the states that were stable in r²SCAN or might become so, and the hybrid hasn't tested any other charge. The valence-band top is the perfect cell's highest level, moved by r²SCAN's step from its k-point to the true top, and the gap of 2.8 eV is HSE06's by our DFT code. These values leave out spin–orbit coupling, which narrows the ground state's gap by 0.31 eV.", "As the Fermi level rises through the gap, the defect's charge goes from +1 to −1. (+1/−1) lies 1.23 eV above the valence-band top and 1.56 eV below the conduction-band bottom. It takes more than one electron at once (negative U), and there the charge 0 lies 0.20 eV higher.", "Counting from the valence-band top, the study from r²SCAN's energies, in the same gap, has (+1/−1) at 1.17 eV.", "At a charge of −1, it has 3 S at 2.51 to 2.69 Å, where Bi had 3 S at 2.51 to 2.69 Å. At a charge of +1, it has 5 S at 2.39 to 2.68 Å, where Bi had 3 S at 2.51 to 2.69 Å, and lies 0.5 Å off the site, and one S atom has moved 1.2 Å towards the defect's site."]}, "run_times": {"this_property": ["Our DFT code, r²SCAN single point (14 atoms, 30 k-points): 9 s on 4 vCPUs (AMD EPYC).", "Our DFT code, HSE06 single point with band energies (14 atoms, 30 k-points, bands at 5 k-points): 3.0 min on 16 vCPUs (AMD EPYC).", "Our DFT code, r²SCAN single point with band energies (14 atoms, 64 k-points, bands at 4 k-points): 15 s on 4 vCPUs (AMD EPYC).", "Our DFT code, r²SCAN DFPT Γ-point phonons, permittivity and Born charges with their ground state (14 atoms, 48 k-points, further k-points of its own for the field's response): 59 s on 16 vCPUs (AMD EPYC).", "Our DFT code, r²SCAN DFPT Γ-point phonons with their ground state (14 atoms, 192 k-points): 82 s on 16 vCPUs (AMD EPYC).", "pydefect, finite-size charge corrections, 20 runs: 3 to 8 s each on 4 vCPUs (AMD EPYC), summing to 1.7 min.", "Its runs, timed or not, include those on the perfect crystal, and the semilocal search for the defect's structures."]}}